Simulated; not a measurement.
{"formula": "Nb3Br7Cl", "space_group": "P3m1", "property": "refractive index and optical absorption", "method": {"name": "r²SCAN+rVV10 by independent particles, moved to HSE06's gap, without excitons, local fields, phonons or spin–orbit coupling", "program": "dft", "known_error": "We have no test on magnets, and in our tests on 54 other crystals with direct gaps over 1.2 eV, it missed the refractive index measured below the gap by 3% on average."}, "notes": ["In a magnet one shift for all transitions is crude, and those within an ion's own shell, which colour many such crystals, are missing. Local fields would lower the index and the absorption most for light polarised perpendicular to its layers. In our tests on four layered semiconductors, that index less the one within the layers was 0.2 to 0.6 too high, so a large birefringence may be half the real one, and a small one many times too small or of the wrong sign.", "The onsets share the error of HSE06's gap. We have no test on such magnets, and in our tests on 44 magnetic insulators of 3d metals HSE06 missed the measured gap by 0.7 eV on average.", "The remaining notes are on the crystal's structure and ground state.", "r²SCAN+rVV10 can choose the wrong magnetic order, or give one to a crystal that really has none."], "caution": "Some of these results are doubtful; see the notes after them.", "structure": {"cell": {"a": 7.052, "c": 6.479}, "sites": [["Nb", "3d", 0.199, 0.801, 0], ["Br", "1a", 0, 0, 0.2167], ["Br", "3d", 0.5007, 0.4993, 0.2709], ["Br", "3d", 0.8309, 0.1691, 0.7745], ["Cl", "1b", "1/3", "2/3", 0.721]], "relaxed_in": "r²SCAN+rVV10", "starting_structure": "a calculated one from the Alexandria database"}, "values": {"refractive_index_at_long_wavelengths": 2.68, "electronic_permittivity": 7.19, "refractive_index_at_589_nm": 2.3, "refractive_index_at_589_nm_by_polarisation": {"across c": 2.3, "along c": 2.33}, "birefringence_at_long_wavelengths": 0.525, "birefringence_at_589_nm": 0.027, "abbe_number": null, "onset_of_direct_absorption_at_1_per_μm_eV": 1.26, "onset_above_band_gap_eV": 0.08, "onset_of_direct_absorption_at_10_per_μm_eV": 1.51, "direct_absorption_at_589_nm_per_μm": 7.6, "efficiency_of_an_ideal_solar_cell_0.5_μm_thick_by_direct_absorption_percent": 24.2}, "ground_state": {"method": "r²SCAN+rVV10", "program": "dft", "energy_above_hull_meV_per_atom": 5, "magnetic_order": "antiferromagnetic"}, "notes_on_the_results": {"notes": ["Every transition is moved up by 0.59 eV, which makes the least direct gap 1.26 eV, as in HSE06. The band gap in HSE06 is 1.18 eV, and without phonons nothing is absorbed between the two.", "The transition across r²SCAN+rVV10's least direct gap is forbidden or nearly so: its Kane energy 2|p|²/m is under 0.01 eV. The first transition at that point whose mean Kane energy is 1 eV or more lies 2.29 eV higher.", "The polarisations' onsets lie close together: their spread, from where one reaches 1 per μm to where all do, is 0.02 eV.", "Up to 8 eV, the mean ε₂, smoothed by 0.1 eV, has 6 peaks, of which the lowest in energy and the most prominent are 6.5 at 1.6 eV, 8.7 at 3.7 eV, 8.1 at 4.2 eV and 7.8 at 7.0 eV.", "Light of 589 nm lies above the direct gap, so the index there is the real part of a complex one, which we haven't tested and which can change fast with the wavelength. The mean index rises by 0.5568 from 656 to 486 nm, for an Abbe number of 2.3, which doesn't count, since the crystal absorbs at or near those wavelengths.", "Sunlight (AM1.5G) offers 40.8 mA/cm² above the band gap of 1.18 eV, of which a film 500 nm thick on a mirror, with no reflection at its front, absorbs 29.8 by direct transitions. With only the radiative loss of a perfect absorber with that gap, a film's efficiency would be 24.2%.", "The remaining notes are on the crystal's structure and ground state.", "Where a spin is spread over several atoms, as here, the gap in r²SCAN+rVV10 was typically about half of HSE06's in our tests."]}, "run_times": {"this_property": ["HSE06 single point with band energies (22 atoms, 18 k-points, bands at 3 k-points, spin-polarised): 2.9 min on 16 vCPUs (Intel Xeon).", "r²SCAN+rVV10 single point with independent-particle optics (22 atoms, 81 k-points, 226 bands, k·p interpolation between the k-points, spin-polarised): 2.8 min on 16 vCPUs (Intel Xeon).", "r²SCAN+rVV10 single point with independent-particle optics (22 atoms, 81 k-points, 1 k-point for the optics, 63 empty bands, spin-polarised): 28 s on 16 vCPUs (AMD EPYC).", "Together these used 98 vCPU-minutes."]}}